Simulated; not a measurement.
{"formula": "La3Cu4Ga7", "space_group": "C2/m", "property": "optical response and colour of a metal", "method": {"name": "r²SCAN", "program": "dft", "known_error": "In our tests on 21 metals, its reflectance near 633 nm missed the measured one by 4 percentage points in the median, but by 19 to 28 in copper, TiN and AuAl₂, and in an earlier test by 38 in VN."}, "notes": ["The spectrum is that of independent particles, without local fields or spin–orbit coupling. The free electrons' damping isn't calculated, but taken as 0.1 eV. The transitions between bands are smeared by 0.1 eV, and their lifetimes, which would smooth peaks and dips, are left out.", "A reflectance is a flat surface's at normal incidence, and the colour is that of its mirror reflection in daylight. They and ε are means over polarisations. The film is free-standing and has that mean ε, and the sunlight is AM1.5G. The sphere is far smaller than the wavelength, and a value for a range is a mean over photon energy.", "r²SCAN puts the filled d bands of Cu too high, so any transitions from them begin too low, in a true metal by some tenths of an eV. r²SCAN misplaces the f levels of La, so the transitions from or to them are unreliable.", "The lowest plasmon is taken as the first energy at which ε₁ rises through zero with an ε₂ under 2, or under 5 if that zero is sharp. The strongest peak of energy loss can lie far higher. Over 8 eV ε₁ often grazes zero, so the plasmon can be many eV wide, and another zero could have counted. Its energy hasn't been tested against measurement."], "structure": {"cell": {"a": 15.911, "b": 4.306, "c": 9.62, "beta": 126.44}, "sites": [["La", "2a", 0, 0, 0], ["La", "4i", 0.3099, 0, 0.3215], ["Cu", "4i", 0.342, 0, 0.6985], ["Cu", "4i", 0.4932, 0, 0.2774], ["Ga", "2c", 0, 0, 0.5], ["Ga", "4i", 0.1307, 0, 0.4019], ["Ga", "4i", 0.1389, 0, 0.8628], ["Ga", "4i", 0.3371, 0, 0.9601]], "relaxed_in": "r²SCAN", "starting_structure": "a guess, made by putting other elements into another crystal's structure, and relaxing or resizing it with learned potentials"}, "values": {"unscreened_plasma_energy_of_free_electrons_eV": 2.99, "least_unscreened_plasma_energy_over_polarisations_eV": 2.58, "polarisation_of_plasmon_and_onset": "in the direction in which the crystal conducts best", "lowest_plasmon_eV": 13.53, "interband_onset_eV": null, "reflectance_percent": {"450 nm": 56, "550 nm": 59, "633 nm": 60, "650 nm": 61}, "permittivity_at_633_nm": {"ε1": -4.6, "ε2": 24}, "interband_ε2": {"0.5 eV": 75, "0.75 eV": 49, "1 eV": 44, "1.25 eV": 38, "1.5 eV": 33, "2 eV": 23, "3 eV": 13, "5 eV": 8.7}, "plasmonic_quality_−ε1/ε2_at_633_nm": 0.2, "colour_CIELAB": {"L*": 81, "a*": 0, "b*": 3, "C*": 3}, "sunlight_absorbed_by_an_opaque_piece_percent": 39, "daylight_through_a_10_nm_film_percent": 21, "width_of_hyperbolic_range_eV": 0.0, "absorption_of_a_small_sphere_in_water_um2_per_um3": {"400 to 700 nm": 15, "700 to 1350 nm": 4.1}, "mean_interband_ε2_from_800_to_2500_nm": 45}, "ground_state": {"method": "r²SCAN", "program": "dft", "energy_above_hull_meV_per_atom": 93, "magnetic_order": "none"}, "notes_on_the_results": {"notes": ["The free electrons' plasma energy is 2.99 eV (3.5 along b, 2.8 at 15° from c and 2.6 at 52° from a). The plasmon is given for light polarised in the direction in which the crystal conducts best. With the transitions between bands, the lowest plasmon lies at 13.53 eV, where that polarisation's ε₁ rises through zero and ε₂, with the free electrons' part, is 0.38.", "For light polarised in the direction in which the crystal conducts best, the ε₂ of the transitions between bands is already over 1 at 0.3 eV, the lowest energy that is looked at, so no onset is given. A clear window, in which it stays under 1 just above the plasmon, is looked for only where the plasmon lies under 5 eV.", "At 633 nm, depending on the polarisation, the reflectance runs from 56 to 65%, a contrast of 8 points by the unrounded values.", "The absorption of a small sphere of it in water has no strong, clear peak between 0.5 and 5 eV, but rises to 61 μm² per μm³ by 5 eV. The sphere's plasmon needs ε₁ near −3.5 and a small ε₂.", "From 0.37 eV to 1.66 eV, ε₁ is negative for one polarisation and positive for another. But to count as hyperbolic it has to be larger in size than ε₂ in both, and no such range is 0.05 eV wide. Within that stretch it comes nearest at 0.70 eV, where ε is −14 + 55i along b and 14 + 55i nearly perpendicular to the bc plane."]}, "run_times": {"this_property": ["r²SCAN single point with independent-particle optics (14 atoms, 240 k-points, 120-point k-mesh for the optics, 214 bands, k·p interpolation between the k-points): 43 s on 16 vCPUs (AMD EPYC)."]}}